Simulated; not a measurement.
{"formula": "NiFeTa4O12", "space_group": "Cmmm", "property": "refractive index and optical absorption", "method": {"name": "r²SCAN+U by independent particles, moved to HSE06's gap, without excitons, local fields, phonons or spin–orbit coupling", "program": "dft", "known_error": "We have no test on magnets, and in our tests on 54 other crystals with direct gaps over 1.2 eV, it missed the refractive index measured below the gap by 3% on average."}, "notes": ["In a magnet one shift for all transitions is crude, and those within an ion's own shell, which colour many such crystals, are missing.", "The onsets share the error of HSE06's gap. In our tests on 44 magnetic insulators of 3d metals, HSE06 missed the measured gap, mostly an edge of absorption, by 0.7 eV on average, and was usually too wide.", "The remaining notes are on the crystal's structure and ground state.", "In our tests on oxides, the gap in r²SCAN with a U missed measured ones by 0.5 eV on average, and was about as often too wide as too narrow.", "r²SCAN+U can choose the wrong magnetic order, or give one to a crystal that really has none."], "structure": {"cell": {"a": 6.704, "b": 6.733, "c": 9.158}, "sites": [["Ni", "2a", 0, 0, 0], ["Fe", "2c", 0.5, 0, 0.5], ["Ta", "4k", 0, 0, 0.3296], ["Ta", "4l", 0, 0.5, 0.1676], ["O", "4h", 0.189, 0, 0.5], ["O", "4i", 0, 0.3107, 0], ["O", "8n", 0, 0.2935, 0.32], ["O", "8o", 0.2033, 0, 0.1745]], "relaxed_in": "r²SCAN+U (U = 2.4 eV on Ni and 2.5 eV on Fe)", "starting_structure": "a guess, made by putting other elements into another crystal's structure, and relaxing or resizing it with learned potentials"}, "values": {"refractive_index_at_long_wavelengths": 2.24, "electronic_permittivity": 5.03, "refractive_index_at_589_nm": 2.33, "refractive_index_at_589_nm_by_polarisation": {"along a": 2.28, "along b": 2.32, "along c": 2.39}, "birefringence_at_long_wavelengths": 0.097, "birefringence_at_589_nm": 0.113, "abbe_number": null, "onset_of_direct_absorption_at_1_per_μm_eV": 2.93, "onset_above_band_gap_eV": 0.4, "onset_of_direct_absorption_at_10_per_μm_eV": 4.27, "direct_absorption_at_589_nm_per_μm": 0, "efficiency_of_an_ideal_solar_cell_0.5_μm_thick_by_direct_absorption_percent": 4.3}, "ground_state": {"method": "r²SCAN+U", "program": "dft", "energy_above_hull_meV_per_atom": 1, "magnetic_order": "antiferromagnetic"}, "notes_on_the_results": {"notes": ["Every transition is moved up by 0.50 eV, which makes the least direct gap 2.58 eV, as in HSE06. The band gap in HSE06 is 2.52 eV, and without phonons nothing is absorbed between the two. The calculated cell, of 36 atoms, is nearly 6 copies of a smaller one, whose bands it folds together, so the least direct gap here may be an indirect gap of that smaller cell.", "The transition across r²SCAN+U's least direct gap is forbidden or nearly so: its Kane energy 2|p|²/m is under 0.01 eV. The first transition at that point whose mean Kane energy is 1 eV or more lies 2.00 eV higher.", "Direct absorption that is under 1 per μm, but can still matter in a thick piece, begins at the least direct gap of 2.58 eV.", "Some polarisation reaches 1 per μm at 2.84 eV, and at 3.65 eV all of them do, a spread of 0.81 eV. By axis, it is first reached at 3.64 eV along a, 3.65 eV along b and 2.84 eV along c. In between, the strongest absorption falls back to 1.2 per μm, at 3.45 eV.", "Up to 10 eV, the mean ε₂, smoothed by 0.1 eV, has peaks of 0.27 at 3.0 eV and 7.3 at 5.6 eV.", "The mean index rises by 0.0761 from 656 to 486 nm, for an Abbe number of 17.5, which doesn't count, since the crystal absorbs at or near those wavelengths.", "Sunlight (AM1.5G) offers 5.9 mA/cm² above the band gap of 2.52 eV, of which a film 500 nm thick on a mirror, with no reflection at its front, absorbs 2.2 by direct transitions. With only the radiative loss of a perfect absorber with that gap, a film's efficiency would be 4.3%."]}, "run_times": {"this_property": ["HSE06 single point with band energies (36 atoms, 20 k-points, bands at 9 k-points, spin-polarised): 4.2 min on 16 vCPUs (AMD EPYC).", "r²SCAN+U single point with independent-particle optics, 2 runs (36 atoms, 96 k-points, spin-polarised): 2.2 min (1 k-point for the optics, 109 empty bands) and 50 min (155 empty bands, k·p interpolation between the k-points) on 16 vCPUs (AMD EPYC).", "Together these used 15 vCPU-hours."]}}